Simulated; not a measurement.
{"formula": "MnSb2F12", "space_group": "P-1", "property": "lattice thermal conductivity", "of": {"temperature_K": 600}, "method": {"name": "the phonons' Boltzmann equation with three-phonon, four-phonon and isotope scattering but none by spins, and wave-like tunnelling between branches, on forces from r²SCAN+U+rVV10", "program": "The DFT code, phono3py 4.13 and FourPhonon 1.3, with our own scripts for the force constants", "known_error": "In our tests near 300 K, some in PBEsol, crystals that were too anharmonic for this method or had imaginary modes came out at 0.3 to 4 times the measured value."}, "notes": ["The forces are those of the antiferromagnetic state that was calculated, at 0 K. Heat that the spins carry is left out, and so is their scattering of phonons. That scattering would lower the lattice's part, above all where the spins are disordered. In our test at 300 K, MnF₂, MnO and MnTe, and NiO and Fe₂O₃ with a U, came out at 0.7 to 1.4 times their measured conductivities, but Cr₂O₃ at 3.4 times.", "An element's sites are numbered in the order in which the structure lists them.", "Wavevectors q are in the reciprocal axes of the conventional cell.", "The values leave out spin–orbit coupling.", "The remaining notes are on the crystal's structure and ground state.", "In our tests on five chlorides and bromides, the gap in r²SCAN with a U was up to 1.5 eV too narrow. We have tested no fluoride, whose gap may be several eV too narrow.", "r²SCAN+U+rVV10 can choose the wrong magnetic order, or give one to a crystal that really has none."], "caution": "Some of these results are doubtful; see the notes after them.", "values": {"conductivity_W_per_m_K": null}, "structure": {"cell": {"a": 4.988, "b": 5.497, "c": 8.547, "alpha": 74.42, "beta": 89.86, "gamma": 63.13}, "sites": [["Mn", "1a", 0, 0, 0], ["Sb", "2i", 0.2569, 0.5153, 0.7292], ["F", "2i", 0.0337, 0.2583, 0.4536], ["F", "2i", -0.0037, 0.7292, 0.8657], ["F", "2i", 0.0651, 0.2728, 0.7939], ["F", "2i", 0.4473, 0.7432, 0.7125], ["F", "2i", 0.4737, 0.7334, 0.0646], ["F", "2i", 0.4651, 0.7369, 0.3706]], "relaxed_in": "r²SCAN+U+rVV10 (U = 1.7 eV on Mn)", "starting_structure": "a measured one from the Crystallography Open Database"}, "ground_state": {"method": "r²SCAN+U+rVV10", "program": "dft", "energy_above_hull_meV_per_atom": 0, "magnetic_order": "antiferromagnetic"}, "notes_on_the_results": {"notes": ["The conductivity isn't settled, since at 600 K the calculated widths of its phonons are on average 11.7% of their frequencies, and we trust this perturbation theory only up to 8%. Without four-phonon scattering, whose calculated rates are unsure once they are so high, the mean width would be 5.5%. The fitted force constants give no imaginary phonon.", "Much of the heat would pass by tunnelling between modes, which this method overestimates in a crystal of weakly bound layers, chains or molecules. The solution itself came to 0.81 W/(m K), as a mean over directions. That and the figures below may be far off, and count as no values. In our tests, crystals that were too anharmonic mostly came out at 0.4 to 0.9 times their measured conductivities, but CuI at 4 times. The force constants were fitted to the forces in 70 randomly displaced supercells, with Born charges found by perturbation theory with PBEsol+U, on the crystal as relaxed in that, with a U of 3.9 eV on Mn.", "By direction, the solution came to 0.82 W/(m K) along a, 0.85 along b and 0.77 along c. The lowest isn't settled, since much of it is tunnelling between modes, which this method overestimates across weakly bound layers or chains.", "The heat capacity is 2.93 MJ/(m³ K). In displacements as large as classical thermal motion's, the cubic forces are 25% of the harmonic ones. The strongest bonds set that figure, which says little of a loosely held atom. Over all the modes, most of which carry little heat, the phonons' widths are on average 11.7% of their frequencies, and would be 5.5% without four-phonon scattering. Four-phonon collisions make 32% of the scattering of those that carry the heat.", "Half of the heat is carried by phonons below 39 cm⁻¹, and nine tenths below 270, in a spectrum that reaches 717 and whose widest gap runs from 356 to 491. Half is carried by free paths of over 2.7 nm, in modes that hold 1.1% of the heat capacity. Half is carried by phonons that are faster than 1.7 km/s, and half by those that live longer than 1.7 ps. These medians follow whichever modes still carry the heat, so more scattering can raise them.", "By frequency, in steps of 100 cm⁻¹ from zero, the shares of the heat are 79, 7, 6, 3, 0 and 4%, with 2% above 600. By branch, counted from the lowest at each wavevector, the first 6 carry 25, 25, 22, 3, 2 and 1%, and the other 39 together 23%.", "These are the 8 modes with the largest shares of the heat on this mesh of 495 wavevectors, each with its number of equivalent wavevectors, its frequency, speed and lifetime, and their joint share: branch 3 at q = (1/11, 1/9, 0), ×2, 25 cm⁻¹, 3.2 km/s, 4.9 ps, 2.2%; branch 3 at q = (0, 1/9, 0), ×2, 27 cm⁻¹, 3.3 km/s, 4.6 ps, 2.2%; branch 3 at q = (1/11, 0, 0), ×2, 22 cm⁻¹, 3.2 km/s, 5.1 ps, 2.0%; branch 2 at q = (1/11, 0, 0), ×2, 13 cm⁻¹, 2.2 km/s, 9.4 ps, 1.8%; branch 3 at q = (0, 0, 1/5), ×2, 24 cm⁻¹, 2.8 km/s, 3.7 ps, 1.4%; branch 2 at q = (1/11, 1/9, 0), ×2, 15 cm⁻¹, 2.3 km/s, 6.3 ps, 1.4%; branch 2 at q = (0, 1/9, 0), ×2, 15 cm⁻¹, 2.0 km/s, 8.2 ps, 1.4%; branch 1 at q = (1/11, 0, 0), ×2, 10 cm⁻¹, 1.8 km/s, 9.7 ps, 1.3%. The modes nearest Γ also stand for the longer waves that the mesh misses, so their shares, and those of the lowest frequencies, depend on the mesh. The four-phonon rates are sampled at random, so the lifetime and share of a mode that is scattered mostly that way can be far off.", "It would be 31% higher without four-phonon scattering, the same with one isotope of each element, and the same by relaxation times. Tunnelling between modes gives 59% of it, or 0.47 W/(m K), which is left out of the shares of the heat above. Our own correction for the longest sound waves, which phono3py's mesh samples poorly, gives 5% of the conductivity. In grains of 100 nm, whose walls scatter every phonon, it is 0.79 W/(m K), or 98% as much. Of the heat in those grains, tunnelling aside, half is carried below 41 cm⁻¹ and nine tenths below 279, and the lowest three branches carry 70%. Tunnelling isn't calculated again for the mean values without four-phonon scattering, with one isotope of each element and in grains, but is held at 0.47 W/(m K).", "By the fitted force constants, the lowest optical mode at Γ is 73 cm⁻¹, with 53% of its kinetic energy on F (20% on F4 and 10% on F2) and 47% on Sb; and the lowest mode of the waves that double the cell, at q = (0, 0, 1/2), is 31 cm⁻¹, moving the atoms mostly along b, with 45% of its kinetic energy on Sb, 44% on F (12% on F5 and 11% on F2) and 11% on Mn. Under 40 cm⁻¹ the fit can be off by tens of cm⁻¹, and can hide a weak instability.", "At 600 K its phonons are strongly damped. Heat then also shifts their frequencies, which is left out, and can change the value by a third or more.", "A separate calculation of its harmonic spectrum, by frozen waves, found no imaginary mode at its own wavevectors.", "The remaining notes are on the crystal's structure and ground state.", "Its volume ends 7% smaller than in the measured structure from which it began. The calculation leaves out thermal and zero-point expansion."]}, "run_times": {"this_property": ["Drawing of randomly displaced supercells: 4 s on 4 vCPUs (AMD EPYC).", "r²SCAN+U+rVV10 single point, 74 runs (spin-polarised): from 18 s (90 atoms, 3 k-points) to 79 s (150 atoms, 4 k-points) on 16 vCPUs (AMD EPYC), summing to 50 min.", "PBEsol+U single point (30 atoms, 24 k-points, spin-polarised): 11 s on 16 vCPUs (AMD EPYC).", "PBEsol+U relaxation, 3 runs (30 atoms, spin-polarised): from 15 s (24 k-points, 2 steps) to 32 s (24 k-points, 12 steps) on 16 vCPUs (AMD EPYC), summing to 73 s.", "PBEsol+U single point with band energies, 2 runs (30 atoms, 84 k-points, spin-polarised): 26 s (bands at 14 k-points) and 48 s (bands at 69 k-points) on 16 vCPUs (AMD EPYC).", "PBEsol+U DFPT permittivity and Born charges with their ground state (30 atoms, 24 k-points, spin-polarised): 5.1 min on 16 vCPUs (AMD EPYC).", "phono3py and FourPhonon, phonon Boltzmann transport with three-phonon scattering and randomly sampled four-phonon processes, after a fit of force constants to given forces (15 atoms, 495 three-phonon q-points): 9.7 min on 16 vCPUs (AMD EPYC).", "Together these used 18 vCPU-hours."]}}